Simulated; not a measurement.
{"formula": "La2Pd6GeB", "space_group": "R-3m", "property": "plasma frequency and Fermi velocity", "method": {"name": "r²SCAN", "program": "The DFT code and BoltzTraP2 26.3.1", "known_error": "In our tests on 28 metals, its plasma frequencies missed the measured ones by 13% in the median and were mostly too high, most of all in the magnets Fe and FeSn, at 1.7 and 2.6 times the measured."}, "notes": ["BoltzTraP2 interpolated the bands from 366 irreducible k-points. The sums over the Fermi surface are at 300 K, without spin–orbit coupling. The plasma frequency is Drude's, unscreened. All electrons are taken to have one mean free path λ, which isn't calculated. Correlations that make electrons heavier are left out."], "structure": {"cell": {"a": 5.774, "c": 19.153}, "sites": [["La", "6c", 0, 0, 0.2742], ["Pd", "18h", 0.1631, 0.8369, 0.1037], ["Ge", "3a", 0, 0, 0], ["B", "3b", 0, 0, 0.5]], "relaxed_in": "r²SCAN", "starting_structure": "a calculated one from the Alexandria database"}, "values": {"plasma_frequency_eV": 2.89, "rms_fermi_velocity_1e5_m_per_s": 2.87, "resistivity_times_mean_free_path_1e-16_ohm_m2": 19.0, "lowest_plasma_frequency_eV": 2.27, "highest_plasma_frequency_eV": 3.83, "resistivity_times_mean_free_path_along_best_axis_1e-16_ohm_m2": 11.2, "resistivity_times_mean_free_path_along_worst_axis_1e-16_ohm_m2": 29.2}, "ground_state": {"method": "r²SCAN", "program": "dft", "energy_above_hull_meV_per_atom": 51, "magnetic_order": "none"}, "notes_on_the_results": {"notes": ["The plasma frequency is 2.27 eV in the ab plane and 3.83 along c, with a root mean square of 2.89. On their own k-mesh, these sums have 0.71 states per eV and atom at the Fermi level.", "The resistivity times λ is 29.2 × 10⁻¹⁶ Ω m² in the ab plane and 11.2 along c, with a harmonic mean of 19.0."]}, "run_times": {"this_property": ["r²SCAN single point with band energies (10 atoms, 245 k-points, bands at 55 k-points): 19 s on 4 vCPUs (AMD EPYC).", "r²SCAN single point with band energies, 4 runs (10 atoms, 245 k-points): from 12 s (bands at 144 k-points) to 20 s (bands at 320 k-points) on 16 vCPUs (AMD EPYC), summing to 72 s.", "BoltzTraP2, band interpolation and Boltzmann transport, 3 runs (10 atoms, 4 bands): from 3 s (55 irreducible k-points) to 4 s (366 irreducible k-points) on 4 vCPUs (AMD EPYC), summing to 11 s.", "Together these used 21 vCPU-minutes."]}}